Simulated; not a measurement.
{"formula": "Re2C", "space_group": "P6_3/mmc", "property": "the elastic constants, and the bulk, shear and Young's moduli, in a hybrid", "method": {"name": "small strains in a hybrid, starting from the crystal as relaxed in r²SCAN0", "program": "dft", "run_in": "r²SCAN0", "as_run": ["The DFT code strained the relaxed crystal in r²SCAN0. Its stresses are corrected for a coarse k-mesh by runs of r²SCAN. r²SCAN has next to no gap there, so a second coarse mesh checks that correction. With unscreened exchange a metal's shear constants may be further off."], "in_general": "The crystal is strained slightly along each independent direction, in the hybrid that relaxed it and its own magnetic order. Each cell's atoms are relaxed on a coarse k-mesh, and r²SCAN's change of stress on a fine one corrects for that, except in a magnetic or correlated insulator, or where a strain nearly closes r²SCAN's gap. The moduli are Hill's means at 0 K. The DFT code relaxes the crystal and each strained cell's atoms, and gives the stresses. Our own scripts combine them and fit the constants.", "caveats": ["Those differ slightly, which adds to the error of any difference between the runs, and can by itself fail a check."]}, "notes": ["The DFT code strained the relaxed crystal in r²SCAN0. Its stresses are corrected for a coarse k-mesh by runs of r²SCAN. r²SCAN has next to no gap there, so a second coarse mesh checks that correction. With unscreened exchange a metal's shear constants may be further off."], "values": {"bulk_modulus_in_GPa": 466, "shear_modulus_in_GPa": 315, "Young's_modulus_in_GPa": 771}, "structure": {"cell": {"a": 2.829, "c": 9.758}, "sites": [["Re", "4f", "1/3", "2/3", 0.6081], ["C", "2c", "1/3", "2/3", 0.25]], "relaxed_in": "r²SCAN0", "starting_structure": "a calculated one from the Materials Project"}, "notes_on_the_results": {"notes": ["Elastic constants in GPa (atoms relaxed under strains of about 2%, x along a and y in the plane of a and b): C₁₁ = 841, C₁₂ = 258, C₁₃ = 228, C₃₃ = 1104, C₄₄ = 302.", "A polycrystal, by Hill's mean: bulk modulus 466 GPa, shear modulus 315 GPa, Young's modulus 771 GPa, Poisson's ratio 0.22.", "With 300 k-points on the coarse mesh in place of 243, the bulk and shear moduli are 465 and 318 GPa, and single strains' stiffnesses move by up to 4%.", "Held at r²SCAN0's lattice and not its own, and with its atoms relaxed, r²SCAN gives a bulk modulus of 466 GPa and a shear modulus of 299 GPa."], "on_the_method": {"caveats": ["With 300 k-points on the coarse mesh in place of 243, the bulk and shear moduli are 465 and 318 GPa, and single strains' stiffnesses move by up to 4%."]}}, "run_times": {"this_calculation": ["r²SCAN relaxation in a fixed cell for the elastic constants, 5 runs (6 atoms, 4,032 k-points): from 7 s (3 steps) to 1.9 min (5 steps) on 16 vCPUs, summing to 3.0 min.", "r²SCAN0 relaxation in a fixed cell for the elastic constants, 4 runs (6 atoms, 243 k-points): from 41 s (3 steps) to 2.4 min (5 steps) on 16 vCPUs (AMD EPYC), summing to 6.2 min.", "r²SCAN single point for the elastic constants, 8 runs (6 atoms): from 4 s (243 k-points) to 7 s (300 k-points) on 4 vCPUs (AMD EPYC), summing to 42 s.", "r²SCAN single point for the elastic constants, 2 runs (6 atoms, 4,032 k-points): 10 to 11 s each on 4 vCPUs (AMD EPYC).", "r²SCAN single point for the elastic constants, 2 runs (6 atoms, 4,032 k-points): 12 to 19 s each on 16 vCPUs (AMD EPYC).", "r²SCAN0 single point for the elastic constants, 4 runs (6 atoms, 300 k-points): 12 to 61 s each on 16 vCPUs, summing to 2.8 min.", "Together these used 3.4 vCPU-hours."]}}